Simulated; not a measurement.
{"formula": "K2Zr6O13", "space_group": "C2/m", "property": "relaxed structure and formation energy", "method": {"name": "r²SCAN", "program": "dft", "known_error": "On oxides and halides in our tests, it missed measured formation enthalpies by 0.07 eV per atom and volumes by 1% on average. Its competing phases and elements may have used any of our builds. Put on one zero, their energies agreed within 0.13 meV per atom in nine of ten, but about one magnetic run in fifty ended in another state."}, "notes": ["A learned potential took the relaxation's first steps, and DFT finished it. No distortion of lower symmetry was looked for, except any that an order of spins or orbitals brings, so the crystal may be unstable against one.", "The hull is built from a list of measured and predicted phases of these elements, in the same method. Most of those were relaxed by a learned potential and then loosely by DFT, which in a few left the potential's cell as it was.", "In our tests the cohesive energies of 22 transition metals missed by 0.4 eV per atom on average, and a compound carries its elements' errors in proportion.", "A label such as Zr1 counts that element's sites, in the structure's order.", "The formation energy is relative to bcc K, ω-Zr (lower in r²SCAN than its usual form) and O₂ molecules.", "Our list of phases has no other structure of this formula, so none was compared.", "The gap in r²SCAN is typically 20 to 30% too narrow, by our tests."], "values": {"formation_energy_eV_per_atom": -3.431, "energy_above_hull_meV_per_atom": 35, "cohesive_energy_eV_per_atom": 6.9, "band_gap_eV": 5.01, "gap_is_direct": false, "least_direct_gap_eV": 5.05, "density_g_per_cm3": 4.22, "volume_Å3_per_atom": 15.61, "magnetic_order": "none", "dimensions_of_bonding": 3, "is_polar": false, "nearest_neighbours_Å": {"Zr–O": 1.93, "K–O": 2.79}, "neighbours": {"K": "8 O at 2.79 to 3.35 Å [2 more O at 3.63 to 3.70 Å]", "Zr1, Zr2 and Zr3": "6 O at 1.93 to 2.39 Å [ZrO₆ octahedron, uneven bonds, angles 74 to 111°]", "O1": "2 Zr at 1.99 Å (180° apart) and 4 K at 3.35 Å", "O2 and O3": "2 Zr at 1.95 to 2.13 Å (110 to 112° apart) and 2 K at 2.79 to 2.95 Å", "O4": "2 Zr at 1.93 and 2.06 Å (166° apart) and 2 K at 3.09 Å", "O5 and O6": "4 Zr at 2.09 to 2.39 Å", "O7": "3 Zr (2 at 2.08 and 1 at 2.18 Å)"}, "shortest_distances_of_other_pairs_Å": {"Zr–Zr": 3.35, "K–Zr": 3.69, "K–K": 4.0}, "lowest_mixture_of_other_formulas": [{"formula": "ZrO2", "space_group": "P2_1/c", "share_of_atoms": 0.5, "formation_energy_eV_per_atom": -3.742, "structure_is_from": "the Materials Project"}, {"formula": "K4Zr5O12", "space_group": "P-3m1", "share_of_atoms": 0.5, "formation_energy_eV_per_atom": -3.19, "structure_is_from": "the Materials Project"}], "energy_above_that_mixture_meV_per_atom": 35}, "structure": {"cell": {"a": 16.778, "b": 3.995, "c": 9.901, "beta": 98.94}, "sites": [["K", "4i", 0.4577, 0, 0.251], ["Zr", "4i", 0.1137, 0, 0.0929], ["Zr", "4i", 0.1682, 0, 0.434], ["Zr", "4i", 0.2291, 0, 0.7729], ["O", "2a", 0, 0, 0], ["O", "4i", 0.0752, 0, 0.2884], ["O", "4i", 0.1333, 0, 0.6162], ["O", "4i", 0.1603, 0, 0.9121], ["O", "4i", 0.2368, 0, 0.2453], ["O", "4i", 0.2931, 0, 0.5729], ["O", "4i", 0.3525, 0, 0.8823]], "relaxed_in": "r²SCAN", "before_relaxation": {"source": "a guess, made by putting other elements into another crystal's structure, and relaxing or resizing it with learned potentials", "space_group": "C2/m", "cell": {"a": 16.822, "b": 4.002, "c": 9.893, "beta": 99.24}, "sites": [["K", "4i", 0.4581, 0, 0.2472], ["Zr", "4i", 0.1139, 0, 0.0925], ["Zr", "4i", 0.1683, 0, 0.4337], ["Zr", "4i", 0.2292, 0, 0.7732], ["O", "2a", 0, 0, 0], ["O", "4i", 0.0753, 0, 0.287], ["O", "4i", 0.1338, 0, 0.6163], ["O", "4i", 0.1604, 0, 0.9119], ["O", "4i", 0.2365, 0, 0.2451], ["O", "4i", 0.293, 0, 0.5727], ["O", "4i", 0.3526, 0, 0.8829]]}}, "notes_on_the_results": {"notes": ["Through its 6 O, Zr1 shares edges with 3 Zr, and corners with 4 Zr (Zr–O–Zr 148 to 180°). Through its 6 O, Zr2 shares edges with 6 Zr, and corners with 2 Zr (Zr–O–Zr 143°). Through its 6 O, Zr3 shares edges with 5 Zr, and corners with 3 Zr (Zr–O–Zr 145 to 166°). That count leaves out K.", "The relaxed crystal is itself among the listed phases, one built by analogy with a form of K₂Ti₆O₁₃.", "No moments survive from a start with parallel spins.", "The band gap is indirect, from a point near k = (0.92, 0.25, −0.55) to the zone-boundary point k = (0.5, 0.5, −0.5). The least direct gap lies at the zone-boundary point k = (0.5, 0.5, −0.5). Here k is in the reciprocal axes of the conventional cell."]}, "run_times": {"relaxation_and_ground_state": ["The learned potential PET-MAD, first guess at the structure, which DFT may not use (21 atoms): 12 s on 4 vCPUs (AMD EPYC).", "r²SCAN single point (21 atoms, 36 k-points, spin-polarised): 14 s on 4 vCPUs (AMD EPYC).", "r²SCAN single point (21 atoms, 120 k-points): 6 s on 16 vCPUs (AMD EPYC).", "r²SCAN relaxation (21 atoms, 36 k-points, 5 steps): 11 s on 16 vCPUs (AMD EPYC).", "r²SCAN single point with band energies, 2 runs (21 atoms, 36 k-points): 8 s (bands at 22 k-points) and 13 s (bands at 62 k-points) on 16 vCPUs (AMD EPYC).", "Together these used 12 vCPU-minutes."]}}